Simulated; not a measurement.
{"formula": "Ti3CO3", "space_group": "P2_1/m", "property": "relaxed structure and formation energy", "method": {"name": "r²SCAN", "program": "dft", "known_error": "On oxides and halides in our tests, it missed measured formation enthalpies by 0.07 eV per atom and volumes by 1% on average."}, "notes": ["A learned potential took the relaxation's first steps, and DFT finished it. No distortion of lower symmetry was looked for, except any that an order of spins or orbitals brings, so the crystal may be unstable against one.", "The hull is built from a list of measured and predicted phases of these elements, in the same method. Most of those were relaxed by a learned potential and then loosely by DFT, which in a few left the potential's cell as it was.", "In our tests the cohesive energies of 22 transition metals missed by 0.4 eV per atom on average, and a compound carries its elements' errors in proportion.", "A label such as Ti1 counts that element's sites, in the structure's order.", "The formation energy is relative to ω-Ti (lower in r²SCAN than its usual form), graphite and O₂ molecules.", "Our list of phases has no other structure of this formula, so none was compared."], "caution": "Some of these results are doubtful; see the notes after them.", "structure": {"cell": {"a": 6.024, "b": 2.991, "c": 8.278, "beta": 92.73}, "sites": [["Ti", "2e", 0.1118, 0.25, 0.3709], ["Ti", "2e", 0.1538, 0.25, 0.8836], ["Ti", "2e", 0.6292, 0.25, 0.3616], ["C", "2e", 0.1333, 0.25, 0.6322], ["O", "2e", 0.0857, 0.25, 0.1227], ["O", "2e", 0.6258, 0.25, 0.6178], ["O", "2e", 0.642, 0.25, 0.1231]], "relaxed_in": "r²SCAN", "before_relaxation": {"source": "a calculated one from the Alexandria database", "space_group": "P2_1/m", "cell": {"a": 6.074, "b": 3.009, "c": 8.343, "beta": 92.33}, "sites": [["Ti", "2e", 0.1129, 0.25, 0.3712], ["Ti", "2e", 0.15, 0.25, 0.8819], ["Ti", "2e", 0.6317, 0.25, 0.3626], ["C", "2e", 0.1313, 0.25, 0.6309], ["O", "2e", 0.0888, 0.25, 0.123], ["O", "2e", 0.6244, 0.25, 0.618], ["O", "2e", 0.6446, 0.25, 0.1248]]}}, "values": {"formation_energy_eV_per_atom": -2.549, "energy_above_hull_meV_per_atom": 11, "cohesive_energy_eV_per_atom": 6.86, "band_gap_eV": 0.0, "states_at_fermi_level_per_eV_per_atom": 0.24, "unenhanced_sommerfeld_coefficient_mJ_per_K2_per_mol_of_atoms": 0.58, "density_g_per_cm3": 4.54, "volume_Å3_per_atom": 10.64, "magnetic_order": "none", "dimensions_of_bonding": 3, "is_polar": false, "nearest_neighbours_Å": {"Ti–O": 1.94, "Ti–C": 2.07}, "neighbours": {"Ti1": "3 O (1 at 2.05 and 2 at 2.17 Å) and 3 C (2 at 2.10 and 1 at 2.16 Å) [TiO₃C₃ octahedron, angles 87 to 94°]", "Ti2": "5 O (2 at 1.94, 1 at 2.04 and 2 at 2.08 Å) and 1 C at 2.08 Å [TiO₅C octahedron, angles 82 to 101°]", "Ti3": "4 O (1 at 1.98, 1 at 2.12 and 2 at 2.16 Å) and 2 C at 2.07 Å [TiO₄C₂ octahedron, angles 83 to 98°]", "C": "6 Ti at 2.07 to 2.16 Å", "O1": "4 Ti (1 at 2.04, 1 at 2.05 and 2 at 2.08 Å)", "O2": "5 Ti (1 at 2.12, 2 at 2.16 and 2 at 2.17 Å)", "O3": "3 Ti (2 at 1.94 and 1 at 1.98 Å)"}, "shortest_distances_of_other_pairs_Å": {"Ti–Ti": 2.88}, "lowest_mixture_of_other_formulas": [{"formula": "Ti3C2O", "space_group": "C2/m", "share_of_atoms": 0.429, "formation_energy_eV_per_atom": -1.662, "structure_is_by_analogy": true}, {"formula": "Ti4O7", "space_group": "P-1", "share_of_atoms": 0.393, "formation_energy_eV_per_atom": -3.264, "structure_is_from": "the Materials Project"}, {"formula": "Ti2O3", "space_group": "R-3c", "share_of_atoms": 0.179, "formation_energy_eV_per_atom": -3.164, "structure_is_from": "the Materials Project"}], "energy_above_that_mixture_meV_per_atom": 11}, "notes_on_the_results": {"notes": ["The states at the Fermi level are averaged over about 0.1 eV. Its bands overlap so little that this average may be what gives it most of them, so they and the Sommerfeld coefficient are only rough.", "The relaxed crystal is itself among the listed phases, one from Alexandria.", "No lower state came from starting with parallel spins.", "It has no gap, as the valence and conduction bands overlap, by at least 0.20 eV."]}, "run_times": {"relaxation_and_ground_state": ["The learned potential PET-MAD, first guess at the structure, which DFT may not use (14 atoms): 15 s on 4 vCPUs (AMD EPYC).", "r²SCAN single point, 2 runs (14 atoms): 13 s (216 k-points, light settings) and 31 s (60 k-points, spin-polarised) on 4 vCPUs (AMD EPYC).", "r²SCAN single point, 3 runs (14 atoms): from 7 s (576 k-points) to 36 s (216 k-points, spin-polarised, light settings) on 16 vCPUs (AMD EPYC), summing to 65 s.", "r²SCAN relaxation (14 atoms, 264 k-points, 9 steps): 58 s on 16 vCPUs (Intel Xeon).", "r²SCAN single point with band energies, 4 runs (14 atoms, 300 k-points): from 5 s (bands at 30 k-points) to 49 s (bands at 1,390 k-points) on 16 vCPUs, summing to 86 s.", "Together these used 60 vCPU-minutes."]}}